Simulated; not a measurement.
{"formula": "BaBiAs", "space_group": "C2/m", "property": "relaxed structure and formation energy", "method": {"name": "r²SCAN+rVV10", "program": "dft"}, "notes": ["A learned potential took the relaxation's first steps, and DFT finished it. No distortion of lower symmetry was looked for, except any that an order of spins or orbitals brings, so the crystal may be unstable against one.", "The values with spin–orbit coupling rest on a further run, with no atom moved. All the others leave it out.", "The hull is built from a list of measured and predicted phases of these elements, in the same method. Most of those were relaxed by a learned potential and then loosely by DFT, which in a few left the potential's cell as it was.", "Without spin–orbit coupling, which lowers free atoms of Tl, Pb, Bi and Po, the cohesive energy is too high.", "The states at the Fermi level are averaged over about 0.1 eV.", "The formation energy is relative to bcc Ba, rhombohedral Bi and grey As."], "values": {"formation_energy_eV_per_atom": -0.825, "energy_above_hull_meV_per_atom": 87, "cohesive_energy_eV_per_atom": 3.44, "band_gap_eV": 0.0, "states_at_fermi_level_per_eV_per_atom": 0.21, "unenhanced_sommerfeld_coefficient_mJ_per_K2_per_mol_of_atoms": 0.5, "density_g_per_cm3": 6.6, "volume_Å3_per_atom": 35.3, "magnetic_order": "none", "formation_energy_with_spin_orbit_eV_per_atom": -0.828, "band_gap_with_spin_orbit_eV": 0.0, "states_at_fermi_level_with_spin_orbit_per_eV_per_atom": 0.21, "dimensions_of_bonding": 3, "is_polar": false, "nearest_neighbours_Å": {"As–As": 2.7, "Bi–As": 2.77, "Ba–As": 3.33}, "neighbours": {"Ba": "5 As (3 at 3.33 and 2 at 3.39 Å)", "Bi": "1 As at 2.77 Å and 2 Bi at 3.17 Å", "As": "1 As at 2.70 Å, 1 Bi at 2.77 Å (As–As–Bi 142°) and 5 Ba (3 at 3.33 and 2 at 3.39 Å)"}, "shortest_distances_of_other_pairs_Å": {"Ba–Bi": 3.79}, "lowest_mixture_of_other_formulas": [{"formula": "Ba3As4", "space_group": "Fdd2", "share_of_atoms": 0.583, "formation_energy_eV_per_atom": -1.213, "structure_is_by_analogy": true}, {"formula": "BaBi2", "space_group": "P2_1/m", "share_of_atoms": 0.25, "formation_energy_eV_per_atom": -0.817, "structure_is_by_analogy": true}, {"formula": "Bi", "share_of_atoms": 0.167}], "energy_above_that_mixture_meV_per_atom": 87}, "structure": {"cell": {"a": 11.257, "b": 4.658, "c": 8.16, "beta": 98.08}, "sites": [["Ba", "4i", 0.106, 0, 0.3214], ["Bi", "4i", 0.3454, 0, 0.038], ["As", "4i", 0.4048, 0, 0.3791]], "relaxed_in": "r²SCAN+rVV10", "before_relaxation": {"source": "a calculated one from the Alexandria database", "space_group": "C2/m", "cell": {"a": 11.237, "b": 4.744, "c": 8.36, "beta": 98.27}, "sites": [["Ba", "4i", 0.1054, 0, 0.3195], ["Bi", "4i", 0.3469, 0, 0.0409], ["As", "4i", 0.4062, 0, 0.385]]}}, "notes_on_the_results": {"notes": ["Through its 5 As, Ba shares a face with 1 Ba, edges with 6 Ba, and corners with 4 Ba (Ba–As–Ba 132°). That count leaves out Bi.", "Another structure of this formula, one built by analogy with a form of BaSbAs, in space group P2_1/m, lies 85 meV per atom below the crystal. That structure has a formation energy of −0.910 eV per atom and 33.7 Å³ per atom, and is listed with 6 atoms in its primitive cell. On its own mesh of k-points, that structure's gap is zero in r²SCAN+rVV10.", "No moments survive from a start with parallel spins.", "It has no gap, as the valence and conduction bands overlap, by at least 0.54 eV.", "With spin–orbit coupling it has no gap, as the valence and conduction bands overlap by at least 0.17 eV. Without it there is none, as they overlap by at least 0.54 eV. The two overlaps come from different k-points, so a change in them needn't all be the coupling's."], "on_the_method": {"known_error": "On compounds with a large volume per atom in our tests, it missed measured formation enthalpies by 0.06 eV per atom and volumes by 1.7% on average. Its competing phases and elements may have used any of our builds. Put on one zero, their energies agreed within 0.13 meV per atom in nine of ten, but about one magnetic run in fifty ended in another state."}}, "run_times": {"relaxation_and_ground_state": ["The learned potential PET-MAD, first guess at the structure, which DFT may not use (6 atoms): 12 s on 4 vCPUs (AMD EPYC).", "r²SCAN+rVV10 single point, 2 runs (6 atoms): 14 s (192 k-points, light settings) and 18 s (50 k-points, spin-polarised) on 4 vCPUs (Intel Xeon).", "r²SCAN+rVV10 single point (6 atoms, 192 k-points, spin-polarised, light settings): 14 s on 16 vCPUs (Intel Xeon).", "r²SCAN+rVV10 relaxation, 2 runs (6 atoms): 21 s (200 k-points, 9 steps) and 37 s (450 k-points, 6 steps) on 16 vCPUs (Intel Xeon).", "r²SCAN+rVV10 single point with band energies, 3 runs (6 atoms, 225 k-points): from 11 s (bands at 44 k-points) to 17 s (bands at 287 k-points) on 16 vCPUs (Intel Xeon), summing to 40 s.", "r²SCAN+rVV10 single point with density of states (6 atoms, 108 k-points, 864-point k-mesh for the density of states): 19 s on 16 vCPUs (Intel Xeon).", "r²SCAN+rVV10+SOC single point with density of states (6 atoms, 108 k-points, 864-point k-mesh for the density of states): 46 s on 16 vCPUs (Intel Xeon).", "r²SCAN+rVV10+SOC single point with band energies (6 atoms, 108 k-points, bands at 12 k-points): 11 s on 16 vCPUs (Intel Xeon).", "Together these used 53 vCPU-minutes."]}}